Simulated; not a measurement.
{"formula": "SrAl2Si2", "space_group": "Pnma", "property": "plasma frequency and Fermi velocity", "method": {"name": "r²SCAN", "program": "The DFT code and BoltzTraP2 26.3.1", "known_error": "In our tests on 28 metals, its plasma frequencies missed the measured ones by 13% in the median and were mostly too high, most of all in the magnets Fe and FeSn, at 1.7 and 2.6 times the measured."}, "notes": ["BoltzTraP2 interpolated the bands from 1456 irreducible k-points. The sums over the Fermi surface are at 300 K, without spin–orbit coupling. The plasma frequency is Drude's, unscreened. All electrons are taken to have one mean free path λ, which isn't calculated. Correlations that make electrons heavier are left out."], "caution": "Some of these results are doubtful; see the notes after them.", "values": {"plasma_frequency_eV": 0.84, "rms_fermi_velocity_1e5_m_per_s": 3.11, "resistivity_times_mean_free_path_1e-16_ohm_m2": 237, "lowest_plasma_frequency_eV": 0.47, "highest_plasma_frequency_eV": 1.17, "resistivity_times_mean_free_path_along_best_axis_1e-16_ohm_m2": 137, "resistivity_times_mean_free_path_along_worst_axis_1e-16_ohm_m2": 598}, "structure": {"cell": {"a": 10.018, "b": 4.133, "c": 10.744}, "sites": [["Sr", "4c", 0.2498, 0.25, 0.1801], ["Al", "4c", 0.404, 0.25, 0.453], ["Al", "4c", 0.4564, 0.25, 0.8877], ["Si", "4c", 0.0219, 0.25, 0.8376], ["Si", "4c", 0.1543, 0.25, 0.4636]], "relaxed_in": "r²SCAN", "starting_structure": "a guess, made by putting other elements into another crystal's structure, and relaxing or resizing it with learned potentials"}, "ground_state": {"method": "r²SCAN", "program": "dft", "energy_above_hull_meV_per_atom": 31, "magnetic_order": "none"}, "notes_on_the_results": {"notes": ["The plasma frequency is 1.17 eV along b, 0.72 along a and 0.47 along c, with a root mean square of 0.84. On their own k-mesh, these sums have 0.062 states per eV and atom at the Fermi level.", "The resistivity times λ is 137 × 10⁻¹⁶ Ω m² along b, 270 along a and 598 along c, with a harmonic mean of 237.", "In this method it has few carriers, whose number rests on a slight overlap of the bands, so these figures are only rough.", "The remaining notes are on the crystal's structure and ground state.", "The crystal lies 31 meV per atom above another structure of this formula, one from the Materials Project in space group P-3m1.", "The ground state's bands, in r²SCAN, touch or overlap only slightly, and that functional can close a real gap."]}, "run_times": {"this_property": ["r²SCAN single point with band energies, 9 runs (20 atoms, 108 k-points): from 11 s (bands at 46 k-points) to 98 s (bands at 1,456 k-points) on 16 vCPUs (AMD EPYC), summing to 5.4 min.", "BoltzTraP2, band interpolation and Boltzmann transport, 5 runs (20 atoms): from 2 s (8 bands, 46 irreducible k-points) to 11 s (8 bands, 1,456 irreducible k-points) on 4 vCPUs (AMD EPYC), summing to 23 s.", "Together these used 87 vCPU-minutes."]}}